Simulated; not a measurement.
{"formula": "SrPuCl4", "space_group": "C2/c", "property": "relaxed structure and formation energy", "method": {"name": "r²SCAN+U (U = 1 eV on Pu)", "program": "dft", "known_error": "On 18 oxides and halides of Np and Pu in our tests, each left out of the fit of its elements' energies, it missed measured formation enthalpies by 0.04 eV per atom on average, but, partly against estimated enthalpies, it put some halides 0.05 to 0.27 too low."}, "notes": ["A learned potential took the relaxation's first steps, and DFT finished it. No distortion of lower symmetry was looked for, except any that an order of spins or orbitals brings, so the crystal may be unstable against one.", "The values with spin–orbit coupling rest on a further run, with no atom moved and the spins started along c. All the others leave it out.", "The hull is built from a list of measured and predicted phases of these elements, in the same method. Most of those were relaxed by a learned potential and then loosely by DFT, which in a few left the potential's cell as it was.", "The energies of the metals with a U, and of O₂, F₂ and Cl₂, each have a shift that is fitted to measured formation enthalpies.", "The density takes Pu's mass number as 244.", "A label such as Cl1 counts that element's sites, in the structure's order.", "The formation energy is relative to fcc Sr (ferromagnetic in r²SCAN, unlike the real metal; the moments lower that metal by about 8 meV per Sr atom), Pu's fitted energy and Cl₂'s fitted energy.", "Our list of phases has no other structure of this formula, so none was compared.", "In our tests, r²SCAN+U put plutonium's dihalides, Pu₂Cl₅ and Pu₂Br₅ 40 to 110 meV per atom below mixtures of the metal and the trihalide. That is doubtful, since a study of the phase diagram of Pu and PuCl₃ found no lower chloride (Los Alamos report LADC-5728).", "The moments on plutonium are the spins alone, without the orbital moment, which opposes the spin and is usually as large or larger. The real moments on plutonium, and their order, may be quite different, or they may vanish. With five 5f electrons plutonium's real moment is about 1 μB at most, and with six it is zero, so a larger spin here doesn't mean a larger real moment.", "Plutonium has no stable isotope, so this crystal is radioactive.", "Its two gaps alone don't show whether spin–orbit coupling has inverted the bands.", "The formation energy isn't corrected for spin–orbit coupling.", "In our tests on NpO₂ and PuO₂, the gap in r²SCAN+U was 0.9 to 1.4 eV too narrow (against the measured gaps in McCleskey et al., J. Appl. Phys. 113, 013515, 2013).", "With spin–orbit coupling a gap in r²SCAN+U is usually too narrow, unless the bands are inverted, so it needn't be nearer the real one than the gap without.", "r²SCAN+U can choose the wrong magnetic order, or give one to a crystal that really has none."], "caution": "Some of these results are doubtful; see the notes after them.", "structure": {"cell": {"a": 9.147, "b": 12.998, "c": 6.725, "beta": 124.44}, "sites": [["Sr", "4e", 0, 0.1367, 0.25], ["Pu", "4e", 0, 0.5047, 0.25], ["Cl", "8f", 0.1179, 0.3227, 0.5746], ["Cl", "8f", 0.1944, 0.057, 0.7563]], "relaxed_in": "r²SCAN+U (U = 1 eV on Pu)", "before_relaxation": {"source": "a calculated one, made by putting other elements into a structure from the Materials Project or the Crystallography Open Database and relaxing it with the learned potential PET-OMat", "space_group": "C2/c", "cell": {"a": 9.14, "b": 13.154, "c": 6.63, "beta": 123.93}, "sites": [["Sr", "4e", 0, 0.1377, 0.25], ["Pu", "4e", 0, 0.5053, 0.25], ["Cl", "8f", 0.1197, 0.3253, 0.5773], ["Cl", "8f", 0.1969, 0.058, 0.7592]]}}, "values": {"formation_energy_eV_per_atom": -2.58, "energy_above_hull_meV_per_atom": 0, "band_gap_eV": 0.81, "gap_is_direct": true, "least_direct_gap_eV": 0.81, "density_g_per_cm3": 4.77, "volume_Å3_per_atom": 27.47, "magnetic_order": "ferromagnetic", "kind_of_order_is_decided_in_this_method": false, "net_moment_μB_per_formula_unit": 6.0, "band_gap_with_spin_orbit_eV": 0.56, "dimensions_of_bonding": 3, "is_polar": false, "nearest_neighbours_Å": {"Pu–Cl": 2.93, "Sr–Cl": 3.0}, "neighbours": {"Sr": "8 Cl at 3.00 to 3.07 Å", "Pu": "8 Cl at 2.93 to 3.00 Å and 2 Pu at 3.36 Å [PuCl₈ square antiprism]", "Cl1": "2 Pu at 2.98 and 3.00 Å and 2 Sr at 3.02 and 3.04 Å", "Cl2": "2 Pu at 2.93 and 2.97 Å and 2 Sr at 3.00 and 3.07 Å"}, "lowest_mixture_of_other_formulas": [{"formula": "SrCl2", "space_group": "Fm-3m", "share_of_atoms": 0.5, "formation_energy_eV_per_atom": -2.837, "structure_is_from": "the Materials Project"}, {"formula": "Pu2Cl5", "space_group": "C2/c", "share_of_atoms": 0.467, "formation_energy_eV_per_atom": -2.451, "structure_is_from": "OQMD"}, {"formula": "Pu", "share_of_atoms": 0.033}], "energy_above_that_mixture_meV_per_atom": -17}, "notes_on_the_results": {"notes": ["Through its 8 Cl, Sr shares faces with 2 Pu, edges with 4 Sr and 3 Pu, and corners with 4 Pu. Through its 8 Cl, Pu shares faces with 2 Sr and 2 Pu, edges with 3 Sr, and corners with 4 Sr.", "The relaxed crystal is itself among the listed phases, one from our own calculations.", "The lowest calculated mixture of competing phases rests on the fitted energy of Pu, with which that metal's compounds can be off by 1 eV for each of its atoms. Alloys and other metal-rich compounds of Pu are left out in r²SCAN+U, and one of them might lower the mixture.", "The magnetic order is undecided, since the lowest states are too close to rank with confidence.", "Occupations of the f shells' natural orbitals, out of 1 for each spin, with U = 1 eV on Pu: Pu, majority 0.99 × 5, 0.64, 0.03 and minority 0.02, 0.01 × 6. These 5f orbitals are found without spin–orbit coupling, which would mix them, so the real states are combinations of them.", "The electrons with a U may settle in several states, and this is the lowest that a search found in this cell.", "The band gap is direct, at the zone-boundary point k = (0.5, 0.5, 0). Both edges of the gap belong to the majority spin. The valence bands are as high at Γ, to within 0.01 eV. Here k is in the reciprocal axes of the conventional cell."]}, "run_times": {"relaxation_and_ground_state": ["r²SCAN+U single point, 10 runs (12 atoms, spin-polarised): from 32 s (16 k-points, light settings) to 3.5 min (36 k-points) on 4 vCPUs, summing to 11 min.", "r²SCAN+U single point, 10 runs (spin-polarised): from 20 s to 64 s (both of those: 24 atoms, 24 k-points, light settings) on 16 vCPUs, summing to 6.5 min.", "r²SCAN+U search for the lowest filling of the orbitals, 2 runs (12 atoms, 12 k-points, spin-polarised, light settings): 32 s to 2.2 min each on 4 vCPUs.", "r²SCAN+U relaxation (12 atoms, 60 k-points, spin-polarised, 5 steps): 65 s on 16 vCPUs (AMD EPYC).", "r²SCAN+U single point with band energies, 3 runs (12 atoms, spin-polarised): from 14 s (45 k-points, bands at 16 k-points) to 56 s (120 k-points, bands at 20 k-points) on 16 vCPUs, summing to 2.1 min.", "r²SCAN+U+SOC single point with band energies, 2 runs (12 atoms, 45 k-points): 3.9 min (bands at 16 k-points) and 19 min (with a search for the band edges over many further k-points) on 16 vCPUs (Intel Xeon).", "Together these used 9.7 vCPU-hours."]}}